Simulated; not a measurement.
{"formula": "Nd4Rh4Ge3", "space_group": "C2/c", "property": "plasma frequency and Fermi velocity", "method": {"name": "r²SCAN", "program": "Our DFT code and BoltzTraP2 26.3.1", "known_error": "In our tests on 28 metals, its plasma frequencies missed the measured ones by 13% in the median and were mostly too high, most of all in the magnets Fe and FeSn, at 1.7 and 2.6 times the measured."}, "notes": ["BoltzTraP2 interpolated the bands from 1014 irreducible k-points. The sums over the Fermi surface are at 300 K, without spin–orbit coupling. The plasma frequency is Drude's, unscreened. All electrons are taken to have one mean free path λ, which isn't calculated. Correlations that make electrons heavier are left out.", "The remaining notes are on the crystal's structure and ground state.", "Nd is calculated as trivalent, with its 4f electrons held in the core, so their moment and levels are left out. Its PAW file is pslibrary's, regenerated with an added f projector that was set by agreement with VASP."], "structure": {"cell": {"a": 21.118, "b": 5.694, "c": 8.011, "beta": 110.02}, "sites": [["Nd", "8f", 0.067, 0.1463, 0.1696], ["Nd", "8f", 0.1703, 0.3854, 0.8988], ["Rh", "8f", 0.0619, 0.3649, 0.5176], ["Rh", "8f", 0.2208, 0.1489, 0.3165], ["Ge", "4e", 0, 0.6425, 0.25], ["Ge", "8f", 0.1724, 0.12, 0.5605]], "relaxed_in": "r²SCAN", "starting_structure": "a calculated one from the Materials Project"}, "values": {"plasma_frequency_eV": 1.85, "rms_fermi_velocity_1e5_m_per_s": 2.54, "resistivity_times_mean_free_path_1e-16_ohm_m2": 39.1, "lowest_plasma_frequency_eV": 1.7, "highest_plasma_frequency_eV": 2.02, "resistivity_times_mean_free_path_along_best_axis_1e-16_ohm_m2": 33.3, "resistivity_times_mean_free_path_along_worst_axis_1e-16_ohm_m2": 45.2}, "ground_state": {"method": "r²SCAN", "program": "our DFT code", "energy_above_hull_meV_per_atom": 0, "magnetic_order_without_4f_moments": "none"}, "notes_on_the_results": {"notes": ["The plasma frequency is 2.02 eV at 26° from [10−1], 1.81 at 24° from [101] and 1.70 along b, with a root mean square of 1.85. On their own k-mesh, these sums have 0.42 states per eV and atom at the Fermi level.", "The resistivity times λ is 33.3 × 10⁻¹⁶ Ω m² at 10° from [10−1], 40.7 at 28° from the normal to the ab plane and 45.2 along b, with a harmonic mean of 39.1."]}, "run_times": {"this_property": ["Our DFT code, r²SCAN single point with band energies, 8 runs (22 atoms, 135 k-points): from 26 s (bands at 58 k-points) to 87 s (bands at 507 k-points) on 16 vCPUs (AMD EPYC), summing to 9.4 min.", "BoltzTraP2, band interpolation and Boltzmann transport, 4 runs (22 atoms, 8 bands): from 3 s (58 irreducible k-points) to 7 s (1,014 irreducible k-points) on 4 vCPUs (AMD EPYC), summing to 16 s.", "Together these used 2.5 vCPU-hours."]}}